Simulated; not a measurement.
{"formula": "SrGdCuTe3", "space_group": "Cmcm", "property": "Bader charges", "method": {"name": "r²SCAN+rVV10, with Bader's analysis of the density", "program": "our DFT code", "known_error": "In our tests on over 100 crystals, our DFT code's and VASP's mean charges of an element differed by 0.01 e in the median, and by about 0.3 e at most, in perchlorates, where our DFT code's match a calculation with all the electrons."}, "notes": ["A Bader charge is not an oxidation state: in a salt it's usually smaller, and in an alloy it also counts how the atoms share the space.", "Our own script averages the atoms' charges, and gives any maximum of the density on a bond between two like atoms of a non-metal or metalloid to those atoms.", "The values leave out spin–orbit coupling.", "The remaining notes are on the crystal's structure and ground state.", "Without spin–orbit coupling, a narrow gap in r²SCAN+rVV10 of a compound of Sb, Te, Hg or Tl can be too wide as well as too narrow.", "With spin–orbit coupling a gap in r²SCAN+rVV10 is usually too narrow, so it needn't be nearer the real one than the gap without.", "r²SCAN+rVV10 can choose the wrong magnetic order, or give one to a crystal that really has none."], "caution": "The crystal's structure or ground state is in some doubt; see the notes after the results.", "structure": {"cell": {"a": 4.342, "b": 14.437, "c": 11.381}, "sites": [["Sr", "4c", 0, 0.2465, 0.25], ["Gd", "4a", 0, 0, 0], ["Cu", "4c", 0, 0.5293, 0.25], ["Te", "4c", 0, 0.9213, 0.25], ["Te", "8f", 0, 0.3582, 0.5681]], "relaxed_in": "r²SCAN+rVV10", "starting_structure": "a calculated one from the Alexandria database"}, "values": {"mean_charges_e": {"Sr": 1.5, "Gd": 1.73, "Cu": 0.14, "Te": -1.12}, "mean_basin_volumes_Å3": {"Sr": 20.5, "Gd": 18.2, "Cu": 16.3, "Te": 41.1}}, "ground_state": {"method": "r²SCAN+rVV10", "program": "our DFT code", "energy_above_hull_meV_per_atom": 0, "magnetic_order": "antiferromagnetic", "kind_of_order_is_decided_in_this_method": false}, "notes_on_the_results": {"notes": ["The remaining notes are on the crystal's structure and ground state.", "The magnetic order is undecided, since the lowest states are too close to rank with confidence.", "The gap depends on the order: in r²SCAN+rVV10 and on the same k-points, another state, with a net moment of 7.0 μB per formula unit, has a gap that is 0.24 eV narrower."]}, "run_times": {"this_property": ["Our DFT code, r²SCAN+rVV10 single point with Bader charges (12 atoms, 120 k-points, spin-polarised): 53 s on 16 vCPUs (AMD EPYC)."]}}